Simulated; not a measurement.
{"formula": "KNa2ScI6", "space_group": "R3", "property": "orbital make-up of the electronic states", "method": {"name": "r²SCAN+rVV10, with Löwdin's projections of the states", "program": "our DFT code", "known_error": "In our tests on 61 crystals, our DFT code and VASP agreed within 0.05 eV on a centre and 1 point on a share nine times in ten, but another choice of orbitals often changes a share by 10 to 60% of itself, and typically moves a centre by 0.1 eV, or by 0.3 for an early metal's d and 0.7 for a metal's p."}, "notes": ["Our DFT code projects the states on free atoms' orbitals, made orthogonal by Löwdin's method, and our own script averages over energy, so counts and shares are approximate.", "A shell's centre is the mean energy of the middle 80% of its filled states, over all its element's atoms, and its marks are the means around their 10% and 90% points. Its count includes its share of the bonds, so a formally empty shell has one too.", "Energies are from the valence-band top, and states are counted down to −17 eV. A shell may have gaps between its marks, so its centre is a mean and needn't be a level. Weight in a distant band can pull a mark far out, and the centre too.", "The shares of the highest filled and the lowest empty state are means over any states that are degenerate with them. Those within 0.3 eV can differ, since a flatter band nearby can outweigh that state.", "The rest of the states lies in shells that aren't named, such as most elements' outer s, or in no orbital, as between the atoms. Most metals' empty p shells aren't projected on, so their neighbours' counts and shares take in part of that weight.", "The d shell of Sc is wide enough to take in part of the neighbours' states, so its weight in the filled states can be too high.", "These states are calculated without spin–orbit coupling, which would split I 5p.", "The remaining notes are on the crystal's structure and ground state.", "The gap of a halide in r²SCAN+rVV10 is typically 25 to 35% too narrow, by our tests.", "With spin–orbit coupling a gap in r²SCAN+rVV10 is usually too narrow, so it needn't be nearer the real one than the gap without."], "values": {"filled_shells": {"K 3p": {"electrons_per_atom": 6.0, "centre_eV": -12.64, "lower_mark_eV": -12.7, "upper_mark_eV": -12.5}, "Sc 3d": {"electrons_per_atom": 1.6, "centre_eV": null, "lower_mark_eV": null, "upper_mark_eV": -1.0}, "I 5p": {"electrons_per_atom": 5.5, "centre_eV": -1.12, "lower_mark_eV": -2.3, "upper_mark_eV": -0.2}}, "shares_within_0.3_eV_of_the_valence_band_top_percent": {"I 5p": 99, "the rest": 1}, "shares_within_0.3_eV_of_the_conduction_band_bottom_percent": {"Sc 3d": 88, "I 5p": 8, "the rest": 4}, "shares_of_the_highest_filled_state_percent": {"I 5p": 99, "the rest": 1}, "shares_of_the_lowest_empty_state_percent": {"Sc 3d": 89, "I 5p": 6, "the rest": 5}}, "structure": {"cell": {"a": 7.859, "c": 21.692}, "sites": [["K", "3a", 0, 0, 0], ["Na", "3a", 0, 0, 0.183], ["Na", "3a", 0, 0, 0.6968], ["Sc", "3a", 0, 0, 0.5109], ["I", "9b", 0.0285, 0.3584, 0.1027], ["I", "9b", 0.0542, 0.6947, 0.2584]], "relaxed_in": "r²SCAN+rVV10", "starting_structure": "a calculated one from the Alexandria database"}, "ground_state": {"method": "r²SCAN+rVV10", "program": "our DFT code", "energy_above_hull_meV_per_atom": 40, "magnetic_order": "none"}, "notes_on_the_results": {"notes": ["Part of Sc 3d lies far down, among the s bands, which pull its lower mark down to −6.2 eV, and can pull its centre too, which comes out at −1.62 eV, so neither is given as a value.", "The highest energy at which K 3p holds most of the states is −12.61 eV, and the next band begins 0.85 eV above that."]}, "run_times": {"this_property": ["Our DFT code, r²SCAN+rVV10 single point with density of states (10 atoms, 4×4×4 k-mesh, 9×9×9 k-mesh for the density of states): 74 s on 16 vCPUs (Intel Xeon)."]}}